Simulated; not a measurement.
{"series": "Cu adatoms on monolayer h-BN, under strain", "what_changes": "the biaxial strain", "about": "These values are gathered from the members' own records, and the series may have further members that aren't given here. A pair of members is compared in the methods that have both. The methods disagree on it if two put it in opposite orders, each by more than any stated margin, and it's otherwise too close to tell if one is within that margin. Signs are counted likewise. A percentage is null where the mean size is within the margin. Agreement between methods doesn't show that they're right.", "quantities": [{"quantity": "barrier for hopping, in the easiest direction, in eV", "methods_and_checks": ["Plane-wave PAW in the DFT code. Sites and paths were searched on a learned potential that was corrected to each member's first method, and were converged in every semilocal one, while any hybrid's values are single points. A barrier for hopping is the highest saddle on the lowest route that was found from the adatom's lowest site to a copy of it, less that site's energy. On flat faces, mostly of metals, r²SCAN+rVV10's barriers have a median error of 26% against 87 measurements, which misses our mark of 20%. Only 9 of them weren't on metals."], "members": [{"member": "no strain", "r²SCAN+rVV10": 0.147, "rev-vdW-DF2": 0.093, "PBEsol": 0.127, "HSE06": 0.075}, {"member": "1.5% of biaxial tension", "r²SCAN+rVV10": 0.149, "rev-vdW-DF2": 0.093, "PBEsol": 0.128, "HSE06": 0.075}, {"member": "3% of biaxial tension", "r²SCAN+rVV10": 0.151, "rev-vdW-DF2": 0.092, "PBEsol": 0.127, "HSE06": 0.078}], "agreement": {"margin": 0.02, "all methods": {"on_each_member's_sign": {"agree": 3, "disagree": 0}, "on_each_pair's_order": {"agree": 0, "disagree": 0, "too_close_to_tell": 3}}, "rev-vdW-DF2 against r²SCAN+rVV10": {"on_each_member's_sign": {"agree": 3, "disagree": 0}, "on_each_pair's_order": {"agree": 0, "disagree": 0, "too_close_to_tell": 3}, "mean_difference": -0.0563, "mean_absolute_difference_as_percent_of_the_mean_size": 37.8, "mean_absolute_difference_in_changes_between_members_as_percent_of_their_mean_size": null}, "PBEsol against r²SCAN+rVV10": {"on_each_member's_sign": {"agree": 3, "disagree": 0}, "on_each_pair's_order": {"agree": 0, "disagree": 0, "too_close_to_tell": 3}, "mean_difference": -0.0217, "mean_absolute_difference_as_percent_of_the_mean_size": 14.5, "mean_absolute_difference_in_changes_between_members_as_percent_of_their_mean_size": null}, "HSE06 against r²SCAN+rVV10": {"on_each_member's_sign": {"agree": 3, "disagree": 0}, "on_each_pair's_order": {"agree": 0, "disagree": 0, "too_close_to_tell": 3}, "mean_difference": -0.073, "mean_absolute_difference_as_percent_of_the_mean_size": 49.0, "mean_absolute_difference_in_changes_between_members_as_percent_of_their_mean_size": null}}}, {"quantity": "adsorption energy, in eV", "methods_and_checks": ["Plane-wave PAW in the DFT code. Sites and paths were searched on a learned potential that was corrected to each member's first method, and were converged in every semilocal one, while any hybrid's values are single points. An adsorption energy is from the clean slab and the free atom, and is negative where the atom binds. Against 26 measured adsorption energies of metal atoms, nearly all on metals, r²SCAN+rVV10's median error is 26% (0.53 eV; always guessing the measured median gives 15%), and it binds too strongly in 21. That misses our mark of 10%."], "members": [{"member": "no strain", "r²SCAN+rVV10": -0.575, "rev-vdW-DF2": -0.36, "PBEsol": -0.477, "HSE06+D3(BJ)": -0.244}, {"member": "1.5% of biaxial tension", "r²SCAN+rVV10": -0.605, "rev-vdW-DF2": -0.385, "PBEsol": -0.517, "HSE06+D3(BJ)": -0.259}, {"member": "3% of biaxial tension", "r²SCAN+rVV10": -0.639, "rev-vdW-DF2": -0.414, "PBEsol": -0.559, "HSE06+D3(BJ)": -0.275}], "agreement": {"margin": 0.02, "all methods": {"on_each_member's_sign": {"agree": 3, "disagree": 0}, "on_each_pair's_order": {"agree": 1, "disagree": 0, "too_close_to_tell": 2}}, "rev-vdW-DF2 against r²SCAN+rVV10": {"on_each_member's_sign": {"agree": 3, "disagree": 0}, "on_each_pair's_order": {"agree": 3, "disagree": 0}, "mean_difference": 0.22, "mean_absolute_difference_as_percent_of_the_mean_size": 36.3, "mean_absolute_difference_in_changes_between_members_as_percent_of_their_mean_size": 15.6}, "PBEsol against r²SCAN+rVV10": {"on_each_member's_sign": {"agree": 3, "disagree": 0}, "on_each_pair's_order": {"agree": 3, "disagree": 0}, "mean_difference": 0.0887, "mean_absolute_difference_as_percent_of_the_mean_size": 14.6, "mean_absolute_difference_in_changes_between_members_as_percent_of_their_mean_size": 28.1}, "HSE06+D3(BJ) against r²SCAN+rVV10": {"on_each_member's_sign": {"agree": 3, "disagree": 0}, "on_each_pair's_order": {"agree": 1, "disagree": 0, "too_close_to_tell": 2}, "mean_difference": 0.347, "mean_absolute_difference_as_percent_of_the_mean_size": 57.2, "mean_absolute_difference_in_changes_between_members_as_percent_of_their_mean_size": 51.6}}}]}